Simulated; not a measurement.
{"formula": "GdFe(CN)6·4H2O", "space_group": "Cmcm", "property": "lattice thermal conductivity", "of": {"temperature_K": 300}, "method": {"name": "the phonons' Boltzmann equation with three-phonon, four-phonon and isotope scattering but none by spins, and wave-like tunnelling between branches, on forces from r²SCAN+rVV10", "program": "The DFT code, phono3py 4.13 and FourPhonon 1.3, with our own scripts for the force constants", "known_error": "In our tests near 300 K, some in PBEsol, crystals that were too anharmonic for this method or had imaginary modes came out at 0.3 to 4 times the measured value."}, "notes": ["The forces are those of the ferrimagnetic state that was calculated, at 0 K. Heat that the spins carry is left out, and so is their scattering of phonons. That scattering would lower the lattice's part, above all where the spins are disordered. In our test at 300 K, MnF₂, MnO and MnTe, and NiO and Fe₂O₃ with a U, came out at 0.7 to 1.4 times their measured conductivities, but Cr₂O₃ at 3.4 times.", "An element's sites are numbered in the order in which the structure lists them.", "Wavevectors q are in the reciprocal axes of the conventional cell.", "The remaining notes are on the crystal's structure and ground state.", "Without a U, the gap in r²SCAN+rVV10 of a compound with moments on an open d shell can be several times too narrow.", "r²SCAN+rVV10 can choose the wrong magnetic order, or give one to a crystal that really has none."], "caution": "Some of these results are doubtful; see the notes after them.", "structure": {"cell": {"a": 7.389, "b": 12.643, "c": 13.378}, "sites": [["Gd", "4c", 0, 0.3209, 0.25], ["Fe", "4a", 0, 0, 0], ["C", "8f", 0, 0.1386, 0.0538], ["C", "16h", 0.1853, 0.0456, 0.5887], ["O", "8f", 0, 0.3471, 0.6028], ["O", "8g", 0.245, 0.7081, 0.25], ["N", "8f", 0, 0.2232, 0.088], ["N", "16h", 0.1995, 0.4253, 0.1409], ["H", "8f", 0, 0.3159, 0.5362], ["H", "8f", 0, 0.423, 0.5938], ["H", "16h", 0.1719, 0.3091, 0.6912]], "relaxed_in": "r²SCAN+rVV10", "starting_structure": "a measured one from the Crystallography Open Database"}, "values": {"conductivity_W_per_m_K": null}, "ground_state": {"method": "r²SCAN+rVV10", "program": "dft", "energy_above_hull_meV_per_atom": 260, "magnetic_order": "ferrimagnetic", "kind_of_order_is_decided_in_this_method": false}, "notes_on_the_results": {"notes": ["The conductivity isn't settled, since the calculation gives its phonons a mean width of 77.1% of their frequencies, counting none as over 100%, which is too wide for the method, whose limit is 8%. That width may be the method's error, since the crystal has stiff bonds, with phonons up to 3749 cm⁻¹, and where such bonds swing, as in a molecular ion, this method can overstate four-phonon scattering. Without four-phonon scattering, whose calculated rates are unsure once they are so high, the mean width would be 7.4%. The fitted force constants give no imaginary phonon.", "The solution itself came to 1.43 W/(m K), as a mean over directions. That and the figures below may be far off, and count as no values. In our tests, crystals that were too anharmonic mostly came out at 0.4 to 0.9 times their measured conductivities, but CuI at 4 times. The force constants were fitted to the forces in 36 randomly displaced supercells, with Born charges found by perturbation theory with PBEsol+U, on the crystal as relaxed in that, with a U of 3.5 eV on Fe.", "By direction, the solution came to 0.87 W/(m K) along a, 1.81 along b and 1.61 along c.", "The heat capacity is 2.09 MJ/(m³ K). In displacements as large as classical thermal motion's, the cubic forces are 18% of the harmonic ones. The strongest bonds set that figure, which says little of a loosely held atom. Over all the modes, most of which carry little heat, the phonons' widths are on average 77.1% of their frequencies, and would be 7.4% without four-phonon scattering. Four-phonon collisions make 74% of the scattering of those that carry the heat.", "Half of the heat is carried by phonons below 70 cm⁻¹, and nine tenths below 222, in a spectrum that reaches 3749 and whose widest gap runs from 2214 to 3435. Half is carried by free paths of over 0.22 nm, in modes that hold 0.76% of the heat capacity. Half is carried by phonons that are faster than 1.7 km/s, and half by those that live longer than 0.13 ps. These medians follow whichever modes still carry the heat, so more scattering can raise them. Those figures are of the mean over directions. In the worst one, half of the heat is carried by modes that hold 1.9% of the heat capacity, and the carriers' velocities have a median component that way of 1.0 km/s, and their lifetimes a median of 0.08 ps. In the best, those are 0.09%, 2.3 km/s and 0.29 ps.", "By frequency, 42% of the heat is carried below 50 cm⁻¹, and from there, in steps of 25 cm⁻¹, the shares are 11, 6, 4, 6, 9, 7, 6 and 4%, with 5% above 250. By branch, counted from the lowest at each wavevector, the first 6 carry 2, 18, 21, 0, 1 and 2%, and the other 150 together 54%.", "These are the 8 modes with the largest shares of the heat on this mesh of 90 wavevectors, each with its number of equivalent wavevectors, its frequency, speed and lifetime, and their joint share: branch 3 at q = (0, 0, 1/3), ×2, 33 cm⁻¹, 2.9 km/s, 1.2 ps, 14.2%; branch 2 at q = (0, 1/3, 0), ×2, 26 cm⁻¹, 2.3 km/s, 1.6 ps, 12.3%; branch 3 at q = (1/5, 0, 0), ×2, 39 cm⁻¹, 3.2 km/s, 0.20 ps, 3.0%; branch 10 at q = (0, 0, 1/3), ×2, 73 cm⁻¹, 3.1 km/s, 0.34 ps, 2.9%; branch 6 at q = (0, 1/3, 0), ×2, 55 cm⁻¹, 2.5 km/s, 0.33 ps, 1.7%; branch 3 at q = (0, 1/3, 0), ×2, 37 cm⁻¹, 3.9 km/s, 0.07 ps, 1.6%; branch 2 at q = (0, 0, 1/3), ×2, 26 cm⁻¹, 2.7 km/s, 0.13 ps, 1.4%; branch 3 at q = (0, 1/3, 1/3), ×4, 39 cm⁻¹, 1.3 km/s, 0.43 ps, 1.3%. The modes nearest Γ also stand for the longer waves that the mesh misses, so their shares, and those of the lowest frequencies, depend on the mesh. The four-phonon rates are sampled at random, so the lifetime and share of a mode that is scattered mostly that way can be far off.", "It would be 18% higher without four-phonon scattering, the same with one isotope of each element, and the same by relaxation times, which treat every collision as resisting the flow. Tunnelling between modes gives 99% of it, or 1.4 W/(m K), which is left out of the shares of the heat above. In grains of 100 nm, whose walls scatter every phonon, it is 1.43 W/(m K), or 100% as much. That includes 1.4 W/(m K) of tunnelling, which was calculated again with the walls' scattering added to the modes' widths. Of the heat in those grains, tunnelling aside, half is carried below 72 cm⁻¹ and nine tenths below 222, and the lowest three branches carry 41%. With tunnelling, the conductivity within such a grain is 0.87 W/(m K) along a, 1.81 along b and 1.61 along c. Tunnelling isn't calculated again for the mean values without four-phonon scattering and with one isotope of each element, but is held at 1.4 W/(m K).", "By the fitted force constants, the lowest optical mode at Γ is 41 cm⁻¹, with 41% of its kinetic energy on N (26% on N2 and 15% on N1), 29% on O (24% on O2), 14% on Gd and 13% on C; and the lowest mode of the waves that double the cell, at q = (0, 0, 1/2), is 25 cm⁻¹, moving the atoms mostly along a, with 28% of its kinetic energy on N (19% on N2), 27% on Gd, 19% on O (12% on O2) and 15% on C. Under 40 cm⁻¹ the fit can be off by tens of cm⁻¹, and can hide a weak instability. A mode can be low because its atoms are heavy, so these shares needn't show which atom is held most loosely.", "At 300 K its phonons are strongly damped. Heat then also shifts their frequencies, which is left out, and can change the value by a third or more. The widths and the four-phonon share may be too high, and the conductivity too low, since the crystal has stiff bonds, with phonons up to 3749 cm⁻¹, and where such bonds swing, as in a molecular ion, this method can overstate four-phonon scattering. Hydrogen's zero-point motion is large, and its effect on the force constants is left out. In our test, r²SCAN gave LiH 1.5 times its measured conductivity, and NaH 3 times a pressed pellet's.", "In its harmonic spectrum, by frozen waves, a mode at Γ or on the zone's boundary is too soft, beside the calculation's noise, to be sure of its frequency or that it's real.", "The remaining notes are on the crystal's structure and ground state.", "The magnetic order is undecided, since the lowest states are too close to rank with confidence.", "The gap depends on the order: in r²SCAN+rVV10 and on the same k-points, another state, with opposed spins and no net moment, has a gap that is 0.11 eV wider."]}, "run_times": {"this_property": ["Drawing of randomly displaced supercells: 4 s on 4 vCPUs (AMD EPYC).", "r²SCAN+rVV10 single point, 40 runs (spin-polarised): from 84 s (156 atoms, 6 k-points) to 9.6 min (260 atoms, 4 k-points) on 16 vCPUs (AMD EPYC), summing to 2.6 h.", "PBEsol+U single point, 2 runs (52 atoms, 18 k-points, spin-polarised): 40 to 41 s each on 4 vCPUs (AMD EPYC).", "PBEsol+U search for the lowest filling of the orbitals (52 atoms, 4 k-points, spin-polarised, light settings): 2.4 min on 4 vCPUs (AMD EPYC).", "PBEsol+U relaxation, 2 runs (52 atoms, spin-polarised): 30 s (75 k-points, 2 steps) and 38 s (18 k-points, 8 steps) on 16 vCPUs (AMD EPYC).", "PBEsol+U single point with band energies, 2 runs (52 atoms, 75 k-points, spin-polarised): 22 s (bands at 8 k-points) and 44 s (bands at 43 k-points) on 16 vCPUs (AMD EPYC).", "PBEsol+U DFPT permittivity and Born charges with their ground state (52 atoms, 32 k-points, further k-points of its own for the field's response, spin-polarised): 5.4 min on 16 vCPUs (AMD EPYC).", "phono3py and FourPhonon, phonon Boltzmann transport with three-phonon scattering and randomly sampled four-phonon processes, after a fit of force constants to given forces (52 atoms, 90 three-phonon q-points): 10 min on 16 vCPUs (AMD EPYC).", "Together these used 47 vCPU-hours."]}}